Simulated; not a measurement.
{"property": "adsorption energy", "adsorbate": "SiH3(NiPr2)", "adsorbate_name": "(diisopropylamino)silane", "adsorbate_formula": "C6H17NSi", "surface": "a free monolayer of WS₂", "series": ["Adsorption of the monoaminosilanes on a free monolayer of WS₂, changing the amino group", "Adsorption of SiH3(NiPr2) on layered materials, changing the material"], "definition": "The energy of the slab with one adsorbate, less those of the relaxed clean slab and the free adsorbate, so that a negative one means binding. It has no zero-point, thermal or spin–orbit term.", "method": "Plane-wave PAW DFT, with a dipole correction and Gaussian smearing of 0.01 eV, extrapolated to none. r²SCAN+rVV10 relaxed the slabs at a cutoff of 570 eV with a shifted 2×2 mesh. rev-vdW-DF2, RPBE-D3, HSE06-D3 and ωB97M-V are self-consistent single points on those structures, at 510 eV (570 for ωB97M-V). D3 is the dftd3 library's, with zero damping for RPBE and Becke–Johnson damping for HSE06. The free adsorbate is in a box, at Γ, relaxed from a conformer that the learned potential OrbMol chose. The DFT code's cutoffs are the middle of a smooth edge, and its single points have its search for lower electronic states. The slab's runs have no spin, and that with the adsorbate was tested for a magnetic state.", "slab": "The sheet has the bulk crystal's lattice, and one atom is held so that it can't drift. Its cell has 32 S and 16 W, and one adsorbate on one side, which is 0.72 per nm².", "search": "The learned potential PET-MAD with D3 and another learned potential proposed poses from 240 starts and 48 further moves. DFT took a few steps in 10 trials, and went on to relax 4. The search was for the whole molecule, and didn't look for its reactions, whose products may lie much lower. Starts were put in contact, so a barrier may lie between the gas and a structure here.", "known_errors": "Against 9 measured energies of hydrocarbons, N₂ and CO on graphite or graphene, r²SCAN+rVV10 passed our check. It missed them by 0.01 eV on average (3% of their mean), and changes between like cases by 0.02 eV (7%). The other methods' errors in the energies were 6% in rev-vdW-DF2 and 6% in RPBE-D3. None of those adsorbates had Si, so this case counts as unchecked. In 76 adsorptions of molecules on silicon and, less often, its oxide and nitride, mostly weak ones, the mean differences from our values corrected to CCSD(T) were 8% (0.05 eV) for r²SCAN+rVV10, 10% for rev-vdW-DF2, 12% for ωB97M-V, 15% for RPBE-D3 and 17% for HSE06-D3. In 70 random cases, two searches that were at least as thorough as this one differed by over 0.05 eV in five (by up to 1.2 eV, or about 50%), and in a sixth only one of them found a minimum with the molecule whole. So a lower structure is missed in a few per cent or more. In 25 cases, 1.3 to 2 times the area moved the energy by 0.02 eV on average (1%), and 0.19 at most. In 27 cases on nine crystalline faces, a slab half as thick again moved it by 0.01 eV on average (1%) and 0.08 at most, but on rutile TiO₂(110) the thickness moved it by up to 0.3 eV (12%).", "adsorption_energy_eV": {"r²SCAN+rVV10": -0.53, "rev-vdW-DF2": -0.51, "RPBE-D3": -0.61, "HSE06-D3": -0.77, "ωB97M-V": -0.66}, "agreement": "The 5 functionals agree on the sign. They span 0.26 eV, or 49% of r²SCAN+rVV10's value.", "log10_of_the_desorption_rate_per_s": {"about": "Only an estimate, which takes the binding energy for the barrier. Its prefactor of 1e16 per second is assumed, and could be off by two or three powers of ten. Each 0.1 eV of error in the energy is about another, and r²SCAN+rVV10 mostly binds too strongly, so the true rate is probably higher, and may lie outside the range. A reaction may come first.", "150 °C": {"r²SCAN+rVV10": 10, "range_over_the_functionals": [7, 10]}, "300 °C": {"r²SCAN+rVV10": 11, "range_over_the_functionals": [9, 12]}}, "in_r²SCAN+rVV10": {"geometry": {"about": "A bond here is a distance within 0.4 Å of the sum of two covalent radii, or 0.3 Å with H.", "binding": "No atom of it is within bonding distance of the surface, and it has no ordinary hydrogen bond.", "pair_that_comes_nearest_to_a_bond_ang": {"adsorbate H to surface S": 2.98}, "height_of_its_lowest_C_over_the_outermost_S_ang": 3.41, "largest_move_in_the_slab_but_for_H_ang": {"S": 0.01}, "shortest_distance_to_its_periodic_images_ang": 6.76}, "parts_of_the_energy_eV": {"straining_the_slab": 0.0, "straining_the_adsorbate": 0.01, "joining_the_two_in_those_shapes": -0.54}, "rVV10's_term_within_the_whole_eV": -0.42, "bader_charges_e": {"net_on_the_adsorbate's_atoms": -0.01}, "dipole_of_the_free_adsorbate_debye": 1.41, "shift_of_the_vacuum_level_on_adsorption_eV": 0.25, "structure": {"about": "In Å, from the slab's nearest atom, with z along the outward normal.", "cell_ang": [[12.682, 0.0, 0.0], [-6.341, 10.983, 0.0], [0.0, 0.0, 24.0]], "adsorbate": ["Si 0.38 2.77 6.19", "H 1.82 2.81 6.56", "H -0.10 1.39 6.46", "H -0.32 3.74 7.07", "C -1.21 5.01 3.43", "C 0.06 4.61 4.18", "C 1.33 4.97 3.41", "N 0.02 3.19 4.56", "C 0.01 2.20 3.47", "C 1.26 1.32 3.47", "C -1.26 1.37 3.48", "H -1.32 4.44 2.50", "H -2.09 4.83 4.04", "H -1.18 6.07 3.16", "H 0.07 5.17 5.12", "H 1.40 4.41 2.48", "H 2.22 4.75 4.01", "H 1.34 6.04 3.16", "H 0.02 2.77 2.53", "H 1.31 0.72 4.38", "H 2.17 1.93 3.42", "H 1.26 0.64 2.62", "H -2.14 2.01 3.42", "H -1.28 0.67 2.64", "H -1.33 0.78 4.41"], "nearest_atoms_of_the_slab": ["S 0.00 0.00 0.00", "S 1.59 2.75 0.00", "S -1.59 2.75 0.00", "S 0.00 5.50 0.00", "S 3.17 5.49 0.00", "S -3.17 5.49 0.00", "S 3.17 0.00 0.00", "S -3.17 0.00 0.01", "S -1.59 8.24 0.00", "S 1.59 8.24 0.00"]}}, "orbital_levels_from_the_vacuum_eV": {"about": "A thin slab's edges differ from a thick crystal's, and may be those of either face. An empty level within 1.2 eV of the vacuum is left out.", "r²SCAN+rVV10": {"clean_slab_over_the_whole_zone": {"highest_filled": -5.95, "lowest_empty": -3.98}, "free_adsorbate": {"highest_filled": -5.15}, "clean_slab_on_the_mesh": {"highest_filled": -6.01, "lowest_empty": -3.9}, "with_the_adsorbate_on_the_mesh": {"highest_filled": -5.35, "lowest_empty": -4.15, "shares_of_those_on_the_adsorbate": [1.0, 0.0]}}, "HSE06": {"clean_slab_over_the_whole_zone": {"highest_filled": -6.12, "lowest_empty": -3.79}, "free_adsorbate": {"highest_filled": -5.83}, "clean_slab_on_the_mesh": {"highest_filled": -6.19, "lowest_empty": -3.69}, "with_the_adsorbate_on_the_mesh": {"highest_filled": -5.99, "lowest_empty": -3.96, "shares_of_those_on_the_adsorbate": [1.0, 0.0]}}}, "runs_below": "They are those on the slab with its adsorbate, and any that ran out of memory. The references' had like inputs, and are left out with their warnings. The first steps were stopped after six on purpose, which the DFT code can call a failure.", "run_times": ["relaxations with a learned potential, and not DFT (73 atoms): 17 s on one shared H100.", "search for poses with the learned potential PET-MAD-S 1.6.0 and D3 (73 atoms): 534 s on 16 vCPUs (Intel Xeon).", "r²SCAN+rVV10 first steps from several poses in the DFT code, 3 runs (73 atoms): 501 to 752 s each on 8 vCPUs (AMD EPYC, Intel Xeon).", "r²SCAN+rVV10 relaxation, 2 runs (73 atoms): 84 to 174 s each on 8 vCPUs (AMD EPYC, Intel Xeon).", "r²SCAN+rVV10 single point, 2 runs (73 atoms): 670 to 774 s each on 8 vCPUs (Intel Xeon).", "rev-vdW-DF2 and RPBE single points (73 atoms): 57 s on 8 vCPUs (AMD EPYC).", "HSE06 single point (73 atoms): 933 s on 8 vCPUs (AMD EPYC).", "run in the DFT code that needed more memory: 772 s on 8 vCPUs (AMD EPYC).", "ωB97M-V single point (73 atoms): 2,139 s on 16 vCPUs (AMD EPYC)."]}